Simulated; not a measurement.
{"material": "amorphous Sc₁O₁.₀₉N₀.₂₇ on 3C-SiC", "family": "amorphous insulators on silicon, germanium and other cubic channels", "design": {"channel": "3C-SiC", "host": "Sc", "guest": null, "share": 0.2, "nitrogen": 0.2}, "what": "one periodic stack of partly crystallised Sc₁O₁.₀₉N₀.₂₇ and 3C-SiC(001), with two interfaces", "formula": "Sc38C60N14O56Si70", "method": "A stack is periodic, with two abrupt interfaces on 3C-SiC(001), and has no native oxide, interlayer, hydrogen or fixed charge. Both of the channel's faces end in Si. The insulator has just enough extra anions to take the electrons of the faces' cut bonds. The insulator was melted and quenched between the faces by the learned potential PET-MAD, with every mass set to 25 u, under restraints that keep the channel whole, its back bonds free of anions, the anions apart and the film unpolarised. Then r²SCAN relaxed it for up to about eight steps at one k-point, with the channel's inner planes held, and lined up the two sides by the potentials at their atoms. The insulator's edges are medians over 6 cells of the glass alone, which PET-MAD quenched and r²SCAN relaxed. They are from PBE0 with 1/ε∞ of exact exchange, in one snapshot of PET-MAD's zero-point and 300 K vibrations. The channel's edges are HSE06's at r²SCAN's lattice, with the valence edge raised as spin–orbit coupling raises r²SCAN's. The code is our DFT code, but for the channel's lattice and spin–orbit shift and the glass's ε∞, which are VASP's.", "check_against_measurements": {"summary": "This method failed its check, against internal photoemission from one group on 12 channels and photoemission from seven groups on silicon. Between channels, a change in the insulator's conduction edge over the channel's valence edge was 0.68 eV off (root mean square), where 0.5 was allowed and predicting no change gives 0.70. A change of insulator was 0.69 eV off for electrons, against 0.64, and 0.87 for holes, against 0.92. Without silica, both were about twice as far off as predicting no change. Against internal photoemission, the conduction edges of insulators other than silica lay 0.5 eV too low on silicon, on average, and 0.5 eV too high on germanium. Barriers for holes were 0.7 eV too high on average, and Al₂O₃'s and HfO₂'s on silicon 0.9 to 2.3 eV too high. Nine of the alloy channels weren't compared, SiGe among them. The channel's gap, which the barrier for electrons subtracts, is unchecked, as are the density, the permittivity and the bonds.", "properties": {}}, "caveats": ["The potential feels no long-range field, and it sets where the ions near the interface end up, and so the interface's dipole. Melting eight pairs again in r²SCAN moved their mean barriers by up to 0.7 eV, and the standard errors leave that out.", "A stack has a gap if r²SCAN gives it over 0.3 eV at its one k-point. The others are averaged in, and the mean is unsound if they are the majority.", "By our own rule, a cell is partly crystallised if its cations' strongest Bragg peak is over half a perfect crystal's. Glassy ones have 0.15 to 0.4 of it, and some lie between.", "The hybrid's gaps of these glasses can miss those of real films by about 2 eV either way. Silica's is 9.9 eV against a measured 8.9 (Afanas'ev and Stesmans, 2000)."], "this_stack": {"electron_barrier_ev": 1.793, "hole_barrier_ev": 0.243, "r2scan_gap_at_one_k_point_ev": 2.286}, "mean_of_all_stacks": {"electron_barrier_ev": 1.811, "hole_barrier_ev": 0.227, "percent_with_a_gap": 100.0}, "partly_crystallised": true, "strongest_bragg_peak_of_the_cations": 0.701, "mean_atom_of_the_channel_faces": {"bonds_to_insulator_anions": 2.0, "bonds_to_insulator_cations": 0.0, "bonds_along_the_face": 0.0, "share_with_under_four_bonds": 0.0}, "largest_force_left_ev_angstrom": 0.053, "quench_ps": 14.4, "structure_from_learned_potential": {"lattice_angstrom": [[8.708, 4.354, 0.0], [-4.354, 8.708, 0.0], [0.0, 0.0, 29.41]], "sites_fractional": [["Si", 0.9977, 0.0037, 0.4365], ["Si", 0.2728, 0.1017, 0.447], ["Si", 0.2039, 0.3987, 0.4449], ["Si", 0.4966, 0.5049, 0.4459], ["Si", 0.3602, 0.7941, 0.4454], ["Si", 0.7188, 0.8965, 0.4486], ["Si", 0.6317, 0.2082, 0.4487], ["Si", 0.9231, 0.308, 0.4437], ["Si", 0.7868, 0.5963, 0.4456], ["Si", 0.0743, 0.694, 0.4417], ["C", 0.2507, 0.2499, 0.407], ["C", 0.3377, 0.9528, 0.41], ["C", 0.4386, 0.6526, 0.4085], ["C", 0.5533, 0.3484, 0.411], ["C", 0.6497, 0.0476, 0.4122], ["C", 0.7435, 0.7501, 0.4084], ["C", 0.8495, 0.4512, 0.408], ["C", 0.9542, 0.1564, 0.4039], ["C", 0.043, 0.8478, 0.4047], ["C", 0.1454, 0.5478, 0.4072], ["Si", 0.1035, 0.2024, 0.3684], ["Si", 0.196, 0.8998, 0.3691], ["Si", 0.2951, 0.5986, 0.37], ["Si", 0.4031, 0.2981, 0.3715], ["Si", 0.4971, 0.9999, 0.373], ["Si", 0.593, 0.7019, 0.3713], ["Si", 0.701, 0.3997, 0.3709], ["Si", 0.7994, 0.1008, 0.37], ["Si", 0.8931, 0.7979, 0.3691], ["Si", 0.9976, 0.4993, 0.3699], ["C", 0.15, 0.05, 0.3331], ["C", 0.45, 0.15, 0.3331], ["C", 0.35, 0.45, 0.3331], ["C", 0.65, 0.55, 0.3331], ["C", 0.55, 0.85, 0.3331], ["C", 0.85, 0.95, 0.3331], ["C", 0.75, 0.25, 0.3331], ["C", 0.05, 0.35, 0.3331], ["C", 0.95, 0.65, 0.3331], ["C", 0.25, 0.75, 0.3331], ["Si", 0.0, 0.0, 0.2961], ["Si", 0.3, 0.1, 0.2961], ["Si", 0.2, 0.4, 0.2961], ["Si", 0.5, 0.5, 0.2961], ["Si", 0.4, 0.8, 0.2961], ["Si", 0.7, 0.9, 0.2961], ["Si", 0.6, 0.2, 0.2961], ["Si", 0.9, 0.3, 0.2961], ["Si", 0.8, 0.6, 0.2961], ["Si", 0.1, 0.7, 0.2961], ["C", 0.25, 0.25, 0.2591], ["C", 0.35, 0.95, 0.2591], ["C", 0.45, 0.65, 0.2591], ["C", 0.55, 0.35, 0.2591], ["C", 0.65, 0.05, 0.2591], ["C", 0.75, 0.75, 0.2591], ["C", 0.85, 0.45, 0.2591], ["C", 0.95, 0.15, 0.2591], ["C", 0.05, 0.85, 0.2591], ["C", 0.15, 0.55, 0.2591], ["Si", 0.1, 0.2, 0.2221], ["Si", 0.2, 0.9, 0.2221], ["Si", 0.3, 0.6, 0.2221], ["Si", 0.4, 0.3, 0.2221], ["Si", 0.5, 1.0, 0.2221], ["Si", 0.6, 0.7, 0.2221], ["Si", 0.7, 0.4, 0.2221], ["Si", 0.8, 0.1, 0.2221], ["Si", 0.9, 0.8, 0.2221], ["Si", 1.0, 0.5, 0.2221], ["C", 0.15, 0.05, 0.1851], ["C", 0.45, 0.15, 0.1851], ["C", 0.35, 0.45, 0.1851], ["C", 0.65, 0.55, 0.1851], ["C", 0.55, 0.85, 0.1851], ["C", 0.85, 0.95, 0.1851], ["C", 0.75, 0.25, 0.1851], ["C", 0.05, 0.35, 0.1851], ["C", 0.95, 0.65, 0.1851], ["C", 0.25, 0.75, 0.1851], ["Si", 0.0, 0.0, 0.148], ["Si", 0.3, 0.1, 0.148], ["Si", 0.2, 0.4, 0.148], ["Si", 0.5, 0.5, 0.148], ["Si", 0.4, 0.8, 0.148], ["Si", 0.7, 0.9, 0.148], ["Si", 0.6, 0.2, 0.148], ["Si", 0.9, 0.3, 0.148], ["Si", 0.8, 0.6, 0.148], ["Si", 0.1, 0.7, 0.148], ["C", 0.25, 0.25, 0.111], ["C", 0.35, 0.95, 0.111], ["C", 0.45, 0.65, 0.111], ["C", 0.55, 0.35, 0.111], ["C", 0.65, 0.05, 0.111], ["C", 0.75, 0.75, 0.111], ["C", 0.85, 0.45, 0.111], ["C", 0.95, 0.15, 0.111], ["C", 0.05, 0.85, 0.111], ["C", 0.15, 0.55, 0.111], ["Si", 0.1024, 0.1964, 0.0751], ["Si", 0.2015, 0.8973, 0.0742], ["Si", 0.3011, 0.5999, 0.0736], ["Si", 0.3995, 0.3033, 0.0745], ["Si", 0.4983, 0.0037, 0.0747], ["Si", 0.6025, 0.7005, 0.0727], ["Si", 0.7009, 0.4017, 0.0744], ["Si", 0.7994, 0.1001, 0.0753], ["Si", 0.898, 0.7959, 0.0733], ["Si", 0.0011, 0.4967, 0.0743], ["C", 0.1517, 0.0458, 0.0368], ["C", 0.4496, 0.155, 0.0375], ["C", 0.3523, 0.4515, 0.0368], ["C", 0.6552, 0.5493, 0.0346], ["C", 0.5475, 0.8559, 0.0369], ["C", 0.8481, 0.9498, 0.0366], ["C", 0.751, 0.2494, 0.0385], ["C", 0.0545, 0.3433, 0.0384], ["C", 0.9497, 0.6445, 0.035], ["C", 0.2512, 0.7508, 0.0357], ["Si", 0.0022, 0.9911, 0.0017], ["Si", 0.3017, 0.1029, 0.0013], ["Si", 0.2022, 0.398, 0.0012], ["Si", 0.5, 0.5032, 0.9977], ["Si", 0.4016, 0.8003, 0.9987], ["Si", 0.6881, 0.9282, 0.0021], ["Si", 0.5948, 0.2236, 0.0012], ["Si", 0.9081, 0.2796, 0.0042], ["Si", 0.8136, 0.5665, 0.9965], ["Si", 0.1032, 0.6907, 0.0001], ["O", 0.9561, 0.1376, 0.9737], ["O", 0.5543, 0.8592, 0.8844], ["Sc", 0.03, 0.8954, 0.6993], ["O", 0.3666, 0.4229, 0.7313], ["O", 0.8073, 0.2717, 0.8963], ["O", 0.2586, 0.7797, 0.9002], ["Sc", 0.3075, 0.22, 0.7225], ["O", 0.214, 0.0055, 0.7163], ["Sc", 0.4287, 0.3048, 0.5305], ["N", 0.065, 0.3445, 0.4773], ["O", 0.4941, 0.5923, 0.7915], ["O", 0.4833, 0.0985, 0.7383], ["N", 0.3624, 0.2088, 0.653], ["Sc", 0.926, 0.2784, 0.6725], ["O", 0.7059, 0.543, 0.7358], ["O", 0.0404, 0.6394, 0.5666], ["O", 0.4488, 0.8411, 0.4875], ["Sc", 0.8653, 0.7269, 0.5362], ["N", 0.2459, 0.3537, 0.5623], ["O", 0.8054, 0.7134, 0.8025], ["O", 0.0484, 0.8454, 0.9725], ["O", 0.3355, 0.7094, 0.7131], ["O", 0.87, 0.4145, 0.9741], ["Sc", 0.8576, 0.4718, 0.8944], ["Sc", 0.803, 0.7221, 0.726], ["O", 0.6959, 0.0508, 0.7951], ["O", 0.7039, 0.2222, 0.6806], ["N", 0.8711, 0.9629, 0.8841], ["O", 0.5111, 0.1313, 0.8836], ["N", 0.5445, 0.6223, 0.6509], ["Sc", 0.6535, 0.8136, 0.6376], ["O", 0.6637, 0.5249, 0.8774], ["Sc", 0.1212, 0.1953, 0.5355], ["Sc", 0.6862, 0.5251, 0.8041], ["Sc", 0.9641, 0.1425, 0.8835], ["O", 0.0589, 0.8456, 0.8203], ["O", 0.9146, 0.1593, 0.5543], ["Sc", 0.2368, 0.5825, 0.9062], ["O", 0.7031, 0.8514, 0.9551], ["Sc", 0.3489, 0.6975, 0.6368], ["Sc", 0.992, 0.6342, 0.6349], ["O", 0.0188, 0.6786, 0.7282], ["O", 0.1663, 0.5112, 0.7934], ["O", 0.1247, 0.0424, 0.4703], ["Sc", 0.3688, 0.4379, 0.8062], ["O", 0.0758, 0.1928, 0.6264], ["Sc", 0.3667, 0.953, 0.8858], ["Sc", 0.4132, 0.9054, 0.7177], ["Sc", 0.0061, 0.6384, 0.8096], ["O", 0.6922, 0.8572, 0.5038], ["O", 0.9547, 0.8936, 0.5555], ["Sc", 0.2174, 0.3453, 0.6304], ["O", 0.2476, 0.247, 0.9751], ["N", 0.0807, 0.3384, 0.7168], ["O", 0.8989, 0.4514, 0.8211], ["Sc", 0.721, 0.0478, 0.725], ["O", 0.5776, 0.1692, 0.5001], ["N", 0.3379, 0.6882, 0.5646], ["N", 0.5491, 0.3586, 0.9671], ["O", 0.6986, 0.0187, 0.5984], ["Sc", 0.212, 0.5418, 0.5353], ["O", 0.7859, 0.2506, 0.4708], ["O", 0.364, 0.4465, 0.8779], ["O", 0.1888, 0.5505, 0.6504], ["O", 0.8714, 0.4615, 0.638], ["O", 0.3551, 0.9579, 0.9721], ["Sc", 0.5349, 0.7065, 0.5278], ["N", 0.3513, 0.455, 0.4781], ["Sc", 0.8502, 0.9221, 0.8135], ["O", 0.2171, 0.0269, 0.5683], ["O", 0.9904, 0.1423, 0.8145], ["Sc", 0.7529, 0.0717, 0.5302], ["Sc", 0.1633, 0.8337, 0.5612], ["O", 0.4237, 0.9067, 0.6475], ["Sc", 0.5114, 0.1258, 0.8074], ["N", 0.6355, 0.5629, 0.4779], ["Sc", 0.1721, 0.032, 0.8091], ["Sc", 0.6142, 0.6947, 0.9175], ["Sc", 0.2533, 0.0363, 0.6353], ["Sc", 0.6771, 0.0109, 0.906], ["O", 0.6954, 0.674, 0.5745], ["O", 0.551, 0.331, 0.8182], ["N", 0.9326, 0.654, 0.4738], ["Sc", 0.5044, 0.575, 0.7208], ["O", 0.3201, 0.1661, 0.495], ["O", 0.7976, 0.6246, 0.9454], ["O", 0.8635, 0.9743, 0.4676], ["O", 0.912, 0.0634, 0.6779], ["O", 0.1595, 0.0353, 0.8814], ["Sc", 0.0521, 0.3258, 0.7856], ["Sc", 0.9246, 0.0228, 0.6094], ["O", 0.8818, 0.9178, 0.7461], ["O", 0.5742, 0.3326, 0.5869], ["Sc", 0.5684, 0.1806, 0.6331], ["O", 0.2547, 0.2314, 0.7933], ["N", 0.4575, 0.6559, 0.9675], ["Sc", 0.6737, 0.5, 0.6153], ["O", 0.6262, 0.8614, 0.7103], ["N", 0.8536, 0.7816, 0.6567], ["O", 0.034, 0.6215, 0.8809], ["O", 0.6462, 0.0797, 0.9755], ["Sc", 0.5455, 0.3414, 0.8903], ["O", 0.3658, 0.9725, 0.8181], ["Sc", 0.1809, 0.5421, 0.7216], ["O", 0.2102, 0.7417, 0.4731], ["O", 0.1322, 0.8474, 0.6336], ["N", 0.1536, 0.5436, 0.9707], ["Sc", 0.0567, 0.8416, 0.8908]]}, "structure_after_r2scan": {"lattice_angstrom": [[8.708, 4.354, 0.0], [-4.354, 8.708, 0.0], [0.0, 0.0, 29.41]], "sites_fractional": [["Si", 0.0001, 0.0034, 0.4363], ["Si", 0.2751, 0.1013, 0.4466], ["Si", 0.2054, 0.398, 0.4448], ["Si", 0.4986, 0.5046, 0.4455], ["Si", 0.3647, 0.7939, 0.4443], ["Si", 0.7189, 0.8963, 0.4486], ["Si", 0.6326, 0.2069, 0.4481], ["Si", 0.9247, 0.3072, 0.4435], ["Si", 0.7896, 0.5967, 0.4453], ["Si", 0.0777, 0.6946, 0.4414], ["C", 0.2519, 0.2493, 0.4067], ["C", 0.3393, 0.9528, 0.4095], ["C", 0.4404, 0.6518, 0.4077], ["C", 0.5542, 0.3476, 0.4106], ["C", 0.6508, 0.0472, 0.4118], ["C", 0.7444, 0.7504, 0.4082], ["C", 0.851, 0.4507, 0.4077], ["C", 0.9555, 0.1557, 0.4037], ["C", 0.0448, 0.848, 0.4044], ["C", 0.1473, 0.5479, 0.407], ["Si", 0.1041, 0.2024, 0.3685], ["Si", 0.1969, 0.9001, 0.3692], ["Si", 0.2962, 0.5986, 0.3701], ["Si", 0.4035, 0.298, 0.3715], ["Si", 0.498, 0.9999, 0.3729], ["Si", 0.5942, 0.7019, 0.3713], ["Si", 0.7017, 0.3994, 0.3712], ["Si", 0.8004, 0.1006, 0.3703], ["Si", 0.8941, 0.7984, 0.3693], ["Si", 0.9988, 0.4996, 0.3702], ["C", 0.15, 0.05, 0.3331], ["C", 0.45, 0.15, 0.3331], ["C", 0.35, 0.45, 0.3331], ["C", 0.65, 0.55, 0.3331], ["C", 0.55, 0.85, 0.3331], ["C", 0.85, 0.95, 0.3331], ["C", 0.75, 0.25, 0.3331], ["C", 0.05, 0.35, 0.3331], ["C", 0.95, 0.65, 0.3331], ["C", 0.25, 0.75, 0.3331], ["Si", 0.0, 0.0, 0.2961], ["Si", 0.3, 0.1, 0.2961], ["Si", 0.2, 0.4, 0.2961], ["Si", 0.5, 0.5, 0.2961], ["Si", 0.4, 0.8, 0.2961], ["Si", 0.7, 0.9, 0.2961], ["Si", 0.6, 0.2, 0.2961], ["Si", 0.9, 0.3, 0.2961], ["Si", 0.8, 0.6, 0.2961], ["Si", 0.1, 0.7, 0.2961], ["C", 0.25, 0.25, 0.2591], ["C", 0.35, 0.95, 0.2591], ["C", 0.45, 0.65, 0.2591], ["C", 0.55, 0.35, 0.2591], ["C", 0.65, 0.05, 0.2591], ["C", 0.75, 0.75, 0.2591], ["C", 0.85, 0.45, 0.2591], ["C", 0.95, 0.15, 0.2591], ["C", 0.05, 0.85, 0.2591], ["C", 0.15, 0.55, 0.2591], ["Si", 0.1, 0.2, 0.2221], ["Si", 0.2, 0.9, 0.2221], ["Si", 0.3, 0.6, 0.2221], ["Si", 0.4, 0.3, 0.2221], ["Si", 0.5, 1.0, 0.2221], ["Si", 0.6, 0.7, 0.2221], ["Si", 0.7, 0.4, 0.2221], ["Si", 0.8, 0.1, 0.2221], ["Si", 0.9, 0.8, 0.2221], ["Si", 1.0, 0.5, 0.2221], ["C", 0.15, 0.05, 0.1851], ["C", 0.45, 0.15, 0.1851], ["C", 0.35, 0.45, 0.1851], ["C", 0.65, 0.55, 0.1851], ["C", 0.55, 0.85, 0.1851], ["C", 0.85, 0.95, 0.1851], ["C", 0.75, 0.25, 0.1851], ["C", 0.05, 0.35, 0.1851], ["C", 0.95, 0.65, 0.1851], ["C", 0.25, 0.75, 0.1851], ["Si", 0.0, 0.0, 0.148], ["Si", 0.3, 0.1, 0.148], ["Si", 0.2, 0.4, 0.148], ["Si", 0.5, 0.5, 0.148], ["Si", 0.4, 0.8, 0.148], ["Si", 0.7, 0.9, 0.148], ["Si", 0.6, 0.2, 0.148], ["Si", 0.9, 0.3, 0.148], ["Si", 0.8, 0.6, 0.148], ["Si", 0.1, 0.7, 0.148], ["C", 0.25, 0.25, 0.111], ["C", 0.35, 0.95, 0.111], ["C", 0.45, 0.65, 0.111], ["C", 0.55, 0.35, 0.111], ["C", 0.65, 0.05, 0.111], ["C", 0.75, 0.75, 0.111], ["C", 0.85, 0.45, 0.111], ["C", 0.95, 0.15, 0.111], ["C", 0.05, 0.85, 0.111], ["C", 0.15, 0.55, 0.111], ["Si", 0.1027, 0.1965, 0.0749], ["Si", 0.2017, 0.8973, 0.0739], ["Si", 0.3015, 0.5998, 0.0733], ["Si", 0.3997, 0.303, 0.0742], ["Si", 0.4987, 0.003, 0.0743], ["Si", 0.603, 0.7004, 0.0724], ["Si", 0.7014, 0.4018, 0.074], ["Si", 0.7995, 0.0999, 0.0751], ["Si", 0.8986, 0.7959, 0.0732], ["Si", 0.0013, 0.4965, 0.0741], ["C", 0.1522, 0.0459, 0.0366], ["C", 0.4501, 0.1548, 0.0372], ["C", 0.3531, 0.4513, 0.0365], ["C", 0.6564, 0.5502, 0.0341], ["C", 0.5487, 0.8553, 0.0364], ["C", 0.8491, 0.9496, 0.0366], ["C", 0.7515, 0.2493, 0.0383], ["C", 0.0548, 0.3433, 0.0382], ["C", 0.9508, 0.6447, 0.035], ["C", 0.2521, 0.7507, 0.0354], ["Si", 0.0028, 0.9913, 0.0016], ["Si", 0.3021, 0.1032, 0.0012], ["Si", 0.2026, 0.3981, 0.0009], ["Si", 0.5015, 0.5029, 0.9972], ["Si", 0.4025, 0.8001, 0.998], ["Si", 0.6903, 0.9272, 0.0017], ["Si", 0.5957, 0.223, 0.0009], ["Si", 0.9084, 0.28, 0.004], ["Si", 0.816, 0.5678, 0.9963], ["Si", 0.1038, 0.6902, 0.9998], ["O", 0.9569, 0.1377, 0.9736], ["O", 0.5646, 0.8592, 0.8833], ["Sc", 0.0423, 0.8944, 0.6979], ["O", 0.381, 0.4219, 0.7305], ["O", 0.8187, 0.2762, 0.8953], ["O", 0.2694, 0.7836, 0.8997], ["Sc", 0.3211, 0.2189, 0.7216], ["O", 0.2285, 0.005, 0.7128], ["Sc", 0.4345, 0.3035, 0.53], ["N", 0.0664, 0.3433, 0.4766], ["O", 0.5089, 0.5927, 0.7904], ["O", 0.4958, 0.0979, 0.7372], ["N", 0.3729, 0.2087, 0.6516], ["Sc", 0.9385, 0.2786, 0.6713], ["O", 0.7216, 0.5418, 0.7352], ["O", 0.0503, 0.6411, 0.5653], ["O", 0.4592, 0.839, 0.485], ["Sc", 0.8747, 0.728, 0.536], ["N", 0.2533, 0.3553, 0.5614], ["O", 0.8186, 0.714, 0.8016], ["O", 0.0506, 0.8461, 0.9722], ["O", 0.351, 0.708, 0.7121], ["O", 0.8708, 0.4151, 0.974], ["Sc", 0.8693, 0.4758, 0.8946], ["Sc", 0.8177, 0.7222, 0.7256], ["O", 0.7082, 0.052, 0.7937], ["O", 0.7167, 0.2208, 0.6788], ["N", 0.8813, 0.965, 0.8833], ["O", 0.5239, 0.1322, 0.8828], ["N", 0.557, 0.6191, 0.6496], ["Sc", 0.6667, 0.811, 0.637], ["O", 0.6753, 0.5268, 0.8767], ["Sc", 0.1263, 0.1963, 0.5362], ["Sc", 0.7008, 0.5253, 0.8034], ["Sc", 0.974, 0.1453, 0.8823], ["O", 0.0701, 0.8477, 0.8201], ["O", 0.9202, 0.158, 0.5529], ["Sc", 0.2521, 0.5867, 0.9075], ["O", 0.7088, 0.8514, 0.9546], ["Sc", 0.3605, 0.6973, 0.6361], ["Sc", 0.0052, 0.6325, 0.6341], ["O", 0.0334, 0.6808, 0.7269], ["O", 0.1799, 0.513, 0.7923], ["O", 0.1277, 0.0406, 0.4699], ["Sc", 0.3819, 0.4402, 0.8055], ["O", 0.0831, 0.1966, 0.6239], ["Sc", 0.3776, 0.9568, 0.8855], ["Sc", 0.427, 0.9043, 0.7164], ["Sc", 0.0203, 0.6395, 0.8098], ["O", 0.6979, 0.857, 0.5042], ["O", 0.9653, 0.8945, 0.5549], ["Sc", 0.2275, 0.3455, 0.6295], ["O", 0.2483, 0.247, 0.9747], ["N", 0.0948, 0.3389, 0.7159], ["O", 0.9133, 0.4541, 0.8211], ["Sc", 0.7348, 0.0478, 0.7239], ["O", 0.5799, 0.1656, 0.4994], ["N", 0.3493, 0.6887, 0.5636], ["N", 0.5517, 0.3584, 0.9667], ["O", 0.7087, 0.0171, 0.5977], ["Sc", 0.2205, 0.5448, 0.5348], ["O", 0.7865, 0.2508, 0.4701], ["O", 0.3768, 0.4514, 0.8772], ["O", 0.2022, 0.55, 0.6497], ["O", 0.8846, 0.4606, 0.6361], ["O", 0.3559, 0.9587, 0.9719], ["Sc", 0.5438, 0.7085, 0.5276], ["N", 0.354, 0.4538, 0.4772], ["Sc", 0.8609, 0.9227, 0.8125], ["O", 0.2247, 0.0282, 0.5681], ["O", 0.0023, 0.1444, 0.8138], ["Sc", 0.7569, 0.0724, 0.5294], ["Sc", 0.172, 0.8358, 0.5608], ["O", 0.4378, 0.9062, 0.6464], ["Sc", 0.524, 0.1266, 0.8065], ["N", 0.6381, 0.5625, 0.4771], ["Sc", 0.1826, 0.0333, 0.8097], ["Sc", 0.621, 0.695, 0.9169], ["Sc", 0.2646, 0.0342, 0.6352], ["Sc", 0.6872, 0.0106, 0.9061], ["O", 0.7065, 0.6725, 0.5738], ["O", 0.5633, 0.3318, 0.8177], ["N", 0.9361, 0.6548, 0.473], ["Sc", 0.5195, 0.5726, 0.7197], ["O", 0.3236, 0.166, 0.4944], ["O", 0.8046, 0.627, 0.9451], ["O", 0.8652, 0.9737, 0.4669], ["O", 0.9254, 0.0625, 0.6766], ["O", 0.1699, 0.0387, 0.8809], ["Sc", 0.0674, 0.3277, 0.7851], ["Sc", 0.9299, 0.0243, 0.6081], ["O", 0.8944, 0.9189, 0.7451], ["O", 0.5853, 0.3296, 0.5856], ["Sc", 0.5788, 0.1785, 0.6321], ["O", 0.2671, 0.2324, 0.7924], ["N", 0.4576, 0.6553, 0.9662], ["Sc", 0.6864, 0.4966, 0.6136], ["O", 0.6408, 0.8605, 0.709], ["N", 0.8676, 0.7809, 0.6557], ["O", 0.0476, 0.6245, 0.8807], ["O", 0.6475, 0.079, 0.9753], ["Sc", 0.5573, 0.3429, 0.8896], ["O", 0.3769, 0.9749, 0.818], ["Sc", 0.1959, 0.5447, 0.7208], ["O", 0.2153, 0.7417, 0.4724], ["O", 0.1465, 0.8437, 0.6329], ["N", 0.1545, 0.5435, 0.9702], ["Sc", 0.0668, 0.843, 0.8909]]}, "definitions": "The barrier for holes is the channel's valence edge less the insulator's, and that for electrons is the insulator's conduction edge less the channel's. By our own rule, the glass's valence edge passes over one filled level for every 20 anions, which in oxides usually puts it 0.2 to 0.7 eV under the highest, and with nitrogen can put it further. Its conduction edge passes over up to as many empty levels that are spread over fewer than ten atoms.", "run_times": ["r²SCAN and HSE06 on the channel's crystal in our DFT code (8 atoms): 9 s on 16 vCPUs (AMD EPYC).", "melt, quench and vibrations of the glass with PET-MAD, 6 runs (111 atoms): 2,150 to 3,052 s each on 4 vCPUs (AMD EPYC).", "r²SCAN relaxation of the glass in our DFT code, 6 runs (111 atoms): 110 to 564 s each on 16 vCPUs (AMD EPYC).", "levels of the glass in our DFT code, once with HSE06 and twice with dielectric-dependent PBE0, 6 runs (111 atoms): 247 to 531 s each on 16 vCPUs (AMD EPYC).", "melt and quench of the insulator on the channel with PET-MAD, 10 runs (238 atoms): 1,151 to 2,953 s each on 16 vCPUs (AMD EPYC).", "r²SCAN relaxation of the stack in our DFT code, 10 runs (238 atoms): 94 to 284 s each on 16 vCPUs (AMD EPYC, Intel Xeon)."]}